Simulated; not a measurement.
{"formula": "Cs2KTlF6", "space_group": "Fm-3m", "property": "band gap under pressure", "method": {"name": "r²SCAN, from cells of slightly less and more volume with the shape and atoms relaxed, at 0 K", "program": "dft", "known_error": "In our tests of r²SCAN on nine mostly stiff crystals without moments, the gap's dE/d ln V was on average 1.0 eV from the measured one and its dE/dP 7 meV per GPa, though a soft crystal's error per GPa can be many times that."}, "notes": ["The slopes leave out spin–orbit coupling, which can change them.", "The remaining notes are on the crystal's structure and ground state.", "The gap of a halide in r²SCAN is typically 25 to 35% too narrow, by our tests."], "values": {"gap_slope_with_pressure_meV_per_GPa": 55.8, "gap_slope_with_log_volume_eV": -1.98, "least_direct_gap_slope_with_log_volume_eV": -3.05, "hydrostatic_bulk_modulus_GPa": 35.4}, "structure": {"cell": {"a": 9.394}, "sites": [["Cs", "8c", 0.25, 0.25, 0.25], ["K", "4a", 0, 0, 0], ["Tl", "4b", 0.5, 0.5, 0.5], ["F", "24e", 0.2693, 0, 0]], "relaxed_in": "r²SCAN", "starting_structure": "a calculated one from the Materials Project"}, "ground_state": {"method": "r²SCAN", "program": "dft", "energy_above_hull_meV_per_atom": 0, "band_gap_eV": 4.59, "band_gap_with_spin_orbit_eV": 4.56, "magnetic_order": "none"}, "notes_on_the_results": {"notes": ["With 2% less and more volume (steps of 0.02 in ln V), and the shape and atoms relaxed, the pressure changes by +0.75 and −0.66 GPa, which is a bulk modulus of 35.4 GPa.", "The r²SCAN gap changes by +41 meV when squeezed and by −38 meV when stretched, so dE/d ln V is −1.98 eV and dE/dP is 55.8 meV per GPa.", "The least direct gap changes by +63 meV when squeezed and by −59 meV when stretched, so its dE/d ln V is −3.05 eV and its dE/dP is 86.2 meV per GPa."]}, "run_times": {"this_property": ["r²SCAN relaxation in a fixed cell, 3 runs (10 atoms, 6×6×6 k-mesh): from 18 s (2 steps) to 24 s (3 steps) on 4 vCPUs (Intel Xeon), summing to 66 s.", "r²SCAN single point with band energies, 3 runs (10 atoms, 4×4×4 k-mesh, bands at 22 k-points): 10 s each on 4 vCPUs (Intel Xeon), summing to 30 s.", "Together these used 6.4 vCPU-minutes."]}}